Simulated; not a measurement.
{"formula": "LaRh2Sn", "space_group": "R-3m", "property": "optical response and colour of a metal", "method": {"name": "r²SCAN", "program": "dft", "known_error": "In our tests on 21 metals, its reflectance near 633 nm missed the measured one by 4 percentage points in the median, but by 19 to 28 in copper, TiN and AuAl₂, and in an earlier test by 38 in VN."}, "notes": ["The spectrum is that of independent particles, without local fields or spin–orbit coupling. The free electrons' damping isn't calculated, but taken as 0.1 eV. The transitions between bands are smeared by 0.1 eV, and their lifetimes, which would smooth peaks and dips, are left out.", "A reflectance is a flat surface's at normal incidence, and the colour is that of its mirror reflection in daylight. They and ε are means over polarisations. The film is free-standing and has that mean ε, and the sunlight is AM1.5G. The sphere is far smaller than the wavelength, and a value for a range is a mean over photon energy. The dip is the lowest clear local minimum from 390 to 750 nm, and its place is only rough.", "r²SCAN misplaces the f levels of La, so the transitions from or to them are unreliable.", "The lowest plasmon is taken as the first energy at which ε₁ rises through zero with an ε₂ under 2, or under 5 if that zero is sharp. The strongest peak of energy loss can lie far higher. Over 8 eV ε₁ often grazes zero, so the plasmon can be many eV wide, and another zero could have counted. Its energy hasn't been tested against measurement."], "structure": {"cell": {"a": 4.553, "c": 14.427}, "sites": [["La", "3a", 0, 0, 0], ["Rh", "6c", 0, 0, 0.2049], ["Sn", "3b", 0, 0, 0.5]], "relaxed_in": "r²SCAN", "starting_structure": "a calculated one from the Alexandria database"}, "values": {"unscreened_plasma_energy_of_free_electrons_eV": 4.14, "least_unscreened_plasma_energy_over_polarisations_eV": 3.39, "polarisation_of_plasmon_and_onset": "across c", "lowest_plasmon_eV": 11.15, "interband_onset_eV": null, "reflectance_percent": {"450 nm": 53, "550 nm": 55, "633 nm": 54, "650 nm": 53}, "permittivity_at_633_nm": {"ε1": 1.9, "ε2": 22}, "dip_in_reflectance": {"wavelength_nm": 740, "reflectance_percent": 49}, "interband_ε2": {"0.5 eV": 61, "0.75 eV": 31, "1 eV": 26, "1.25 eV": 20, "1.5 eV": 16, "2 eV": 21, "3 eV": 13, "5 eV": 6.1}, "colour_CIELAB": {"L*": 79, "a*": -2, "b*": 2, "C*": 3}, "sunlight_absorbed_by_an_opaque_piece_percent": 43, "daylight_through_a_10_nm_film_percent": 23, "width_of_hyperbolic_range_eV": 0.0, "absorption_of_a_small_sphere_in_water_um2_per_um3": {"400 to 700 nm": 16, "700 to 1350 nm": 6.3}, "mean_interband_ε2_from_800_to_2500_nm": 28}, "ground_state": {"method": "r²SCAN", "program": "dft", "energy_above_hull_meV_per_atom": 49, "magnetic_order": "none"}, "notes_on_the_results": {"notes": ["The free electrons' plasma energy is 4.14 eV (4.5 across c and 3.4 along c). The plasmon is given for light polarised across c, where the crystal conducts best. That polarisation's ε₁ first rises through zero at 1.63 eV, but with an ε₂ of 17 that is too damped to count as a plasmon. The lowest zero that is sharp, or has little loss, is the plasmon at 11.15 eV.", "Up to 8 eV, the mean ε₂ of the transitions between bands has a local peak of 22 at 2.0 eV. For light polarised across c, the ε₂ of the transitions between bands is already over 1 at 0.3 eV, the lowest energy that is looked at, so no onset is given. A clear window, in which it stays under 1 just above the plasmon, is looked for only where the plasmon lies under 5 eV.", "At 633 nm, by axis, ε is −1.1 + 24i across c and 8.0 + 18i along c. Depending on the polarisation, it reflects 57% across c and 47% along c, a contrast of 10 points.", "The absorption of a small sphere of it in water has no strong, clear peak between 0.5 and 5 eV, but rises to 78 μm² per μm³ by 5 eV. The sphere's plasmon needs ε₁ near −3.5 and a small ε₂.", "From 6.31 eV to 7.12 eV, ε₁ is negative for one polarisation and positive for another, and that is the widest of several such stretches. But to count as hyperbolic it has to be larger in size than ε₂ in both, and no such range is 0.05 eV wide. Within that stretch it comes nearest at 7.01 eV, where ε is −0.79 + 4.9i across c and 1.2 + 7.4i along c.", "The remaining notes are on the crystal's structure and ground state.", "Another structure of this formula, one from Alexandria in space group P6_3/mmc, lies 10 meV per atom below the crystal."]}, "run_times": {"this_property": ["r²SCAN single point with independent-particle optics (4 atoms, 700 k-points, 175-point k-mesh for the optics, 78 bands, k·p interpolation between the k-points): 64 s on 4 vCPUs (Intel Xeon)."]}}